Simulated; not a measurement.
{"formula": "Ti6MnSn2", "space_group": "P-62m", "property": "magnetic moments under pressure", "method": {"name": "r²SCAN, from cells of slightly less and more volume with the shape and atoms relaxed, at 0 K", "program": "dft", "known_error": "In our tests of r²SCAN on three strongly magnetic metals, the net moment's fall with pressure was within 12% of the measured one in two of them, but three times too small in YFe₂, and in 29 crystals whose d ln m/d ln V was 1 or more, another meta-GGA found no magnetic order in half, and typically differed by a factor of two in the rest."}, "notes": ["The values leave out spin–orbit coupling.", "The remaining notes are on the crystal's structure and ground state.", "r²SCAN can give a metal moments that are too large, or that the real one lacks, and can choose the wrong order."], "caution": "The crystal's structure or ground state is in some doubt; see the notes after the results.", "values": {"log_moment_slope_with_log_volume": 5.51, "hydrostatic_bulk_modulus_GPa": 111}, "structure": {"cell": {"a": 7.591, "c": 3.183}, "sites": [["Ti", "3f", 0.3704, 0, 0], ["Ti", "3g", 0.756, 0, 0.5], ["Mn", "1a", 0, 0, 0], ["Sn", "2d", "1/3", "2/3", 0.5]], "relaxed_in": "r²SCAN", "starting_structure": "a calculated one from the Open Quantum Materials Database"}, "ground_state": {"method": "r²SCAN", "program": "dft", "energy_above_hull_meV_per_atom": 51, "magnetic_order": "antiferromagnetic"}, "notes_on_the_results": {"notes": ["With 2% less and more volume (steps of 0.02 in ln V), and the shape and atoms relaxed, in the same magnetic order, the pressure changes by +2.34 and −2.11 GPa, which is a bulk modulus of 111 GPa. Each 1% of volume changes a by 0.31% and c by 0.38%.", "The integral of the spin density's size, which is 0.50 μB per atom, changes by −10.91% when squeezed and by +11.14% when stretched, so d ln m/d ln V is 5.51.", "The remaining notes are on the crystal's structure and ground state.", "In its magnetic order, a distortion strains the crystal by up to 0.5% and shifts atoms by up to 0.08 Å, which is averaged out in the structure that is given."]}, "run_times": {"this_property": ["r²SCAN relaxation in a fixed cell, 8 runs (18 atoms, 300 k-points, spin-polarised): from 84 s (2 steps) to 3.8 min (3 steps) on 16 vCPUs, summing to 22 min."]}}